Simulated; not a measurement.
{"formula": "C20H14O10Zn", "space_group": "P-1", "property": "effective masses", "method": {"name": "r²SCAN+rVV10 without spin–orbit coupling or phonons, as the bare bands' conductivity masses, averaged over each edge's carriers at 300 K", "program": "The DFT code and BoltzTraP2 26.3.1"}, "notes": ["A carrier's mass is the harmonic mean over directions.", "The distance to the next band is the least at one k-point, among the states within 0.1 eV of the edge.", "Coordinates of k are in the reciprocal axes of the conventional cell.", "The remaining notes are on the crystal's structure and ground state.", "In a crystal of molecules, the gap in r²SCAN+rVV10 was typically 35 to 45% narrower than by G₀W₀ in our tests."], "structure": {"cell": {"a": 6.54, "b": 6.691, "c": 10.324, "alpha": 84.52, "beta": 89.52, "gamma": 66.65}, "sites": [["Zn", "1a", 0, 0, 0], ["H", "2i", 0.1312, 0.3079, 0.9283], ["H", "2i", 0.0873, 0.3116, 0.4592], ["H", "2i", 0.129, 0.5893, 0.0724], ["H", "2i", 0.1597, 0.3147, 0.6961], ["H", "2i", 0.156, 0.8059, 0.3794], ["H", "2i", 0.2258, 0.2928, 0.2323], ["H", "2i", 0.461, 0.7483, 0.225], ["C", "2i", 0.2197, 0.8127, 0.7597], ["C", "2i", 0.2502, 0.2892, 0.4963], ["C", "2i", 0.2914, 0.2903, 0.627], ["C", "2i", 0.3223, 0.7767, 0.4138], ["C", "2i", 0.3664, 0.7756, 0.5451], ["C", "2i", 0.3895, 0.2651, 0.2713], ["C", "2i", 0.4213, 0.258, 0.4074], ["C", "2i", 0.4397, 0.7647, 0.8117], ["C", "2i", 0.484, 0.7534, 0.9551], ["C", "2i", 0.4946, 0.7433, 0.3283], ["O", "2i", -0.0008, 0.2859, 0.8989], ["O", "2i", 0.0472, 0.8537, 0.8198], ["O", "2i", 0.1952, 0.811, 0.6282], ["O", "2i", 0.3245, 0.3732, 0.0017], ["O", "2i", 0.334, 0.8715, 0.0249]], "relaxed_in": "r²SCAN+rVV10", "starting_structure": "a measured one from the Crystallography Open Database"}, "values": {"electron_mass_mₑ": 6.8, "electron_masses_by_direction_mₑ": {"at 17° from [01−1]": 3.0, "at 12° from [1−10]": 12, "at 17° from [111]": 45}, "electron_density_of_states_mass_mₑ": 7.2, "effective_density_of_conduction_states_at_300_K_per_cm3": 4.9e+20, "conduction_bottom_at": "zone-boundary point k = (0.5, 0.5, 0)", "distance_to_the_next_conduction_band_eV": 0.32, "hole_mass_mₑ": 8.4, "hole_masses_by_direction_mₑ": {"at 16° from [10−1]": 4.1, "at 22° from [1−11]": 14, "at 19° from [111]": 25}, "hole_density_of_states_mass_mₑ": 11, "effective_density_of_valence_states_at_300_K_per_cm3": 9.8e+20, "valence_top_at": "near k = (0.44, 0.27, 0.08)", "distance_to_the_next_valence_band_eV": 0.0}, "ground_state": {"method": "r²SCAN+rVV10", "program": "dft", "energy_above_hull_meV_per_atom": 190, "magnetic_order": "none"}, "notes_on_the_results": {"notes": ["The valence band comes within 0.02 eV of its top at the zone-boundary point k = (0.5, 0.5, 0) too."], "on_the_method": {"known_error": "We have no test on crystals of molecules or on bands as narrow as its electrons' and holes', whose masses depend strongly on the functional, and whose real carriers often hop as small polarons."}}, "run_times": {"this_property": ["r²SCAN+rVV10 single point with band energies, 6 runs (45 atoms, 24 k-points): from 8 s (bands at 1 k-point) to 64 s (bands at 320 k-points) on 16 vCPUs (Intel Xeon), summing to 3.6 min.", "BoltzTraP2, band interpolation and Boltzmann transport (45 atoms, 6 bands, 581 irreducible k-points): 5 s on 4 vCPUs (Intel Xeon).", "Together these used 57 vCPU-minutes."]}}